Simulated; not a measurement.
{"formula": "Y6S5", "space_group": "C2/m", "property": "orbital make-up of the electronic states", "method": {"name": "r²SCAN, with Löwdin's projections of the states", "program": "our DFT code", "known_error": "In our tests on 61 crystals, our DFT code and VASP agreed within 0.05 eV on a centre and 1 point on a share nine times in ten, but another choice of orbitals often changes a share by 10 to 60% of itself, and typically moves a centre by 0.1 eV, or by 0.3 for an early metal's d and 0.7 for a metal's p."}, "notes": ["Our DFT code projects the states on free atoms' orbitals, made orthogonal by Löwdin's method, and our own script averages over energy, so counts and shares are approximate.", "A shell's centre is the mean energy of the middle 80% of its filled states, over all its element's atoms, and its marks are the means around their 10% and 90% points. Its count includes its share of the bonds, so a formally empty shell has one too.", "Energies are from the Fermi level, and states are counted down to −17 eV. A shell may have gaps between its marks, so its centre is a mean and needn't be a level. Weight in a distant band can pull a mark far out, and the centre too.", "Densities of states are of both spins, and are converged to about 5%, except beside narrow peaks and in dips. Those at the Fermi level are averaged over about 0.1 eV, so beside a steep edge they take in its tail.", "The rest of the states lies in shells that aren't named, such as most elements' outer s, or in no orbital, as between the atoms. Most metals' empty p shells aren't projected on, so their neighbours' counts and shares take in part of that weight.", "The d shell of Y is wide enough to take in part of the neighbours' states, so its weight in the filled states and at the Fermi level can be too high."], "structure": {"cell": {"a": 6.728, "b": 11.633, "c": 6.728, "beta": 109.52}, "sites": [["Y", "4i", 0.2487, 0, 0.7541], ["Y", "8j", 0.2496, 0.1679, 0.2501], ["S", "2a", 0, 0, 0], ["S", "4g", 0, 0.3315, 0], ["S", "4h", 0, 0.1657, 0.5]], "relaxed_in": "r²SCAN", "starting_structure": "a calculated one from the Alexandria database"}, "values": {"filled_shells": {"Y 4d": {"electrons_per_atom": 2.2, "centre_eV": null, "lower_mark_eV": null, "upper_mark_eV": -0.4}, "S 3p": {"electrons_per_atom": 4.6, "centre_eV": -5.53, "lower_mark_eV": -6.6, "upper_mark_eV": -4.7}}, "states_at_the_fermi_level_per_eV_per_atom": 0.43, "mean_states_per_eV_per_atom_in_ranges_from_the_fermi_level": {"−1.5 to 0 eV": 0.41, "−0.3 to 0 eV": 0.36, "0 to 0.3 eV": 0.53, "0 to 1.5 eV": 0.6}, "shares_at_the_fermi_level_percent": {"Y 4d": 85, "S 3p": 6, "the rest": 9}, "states_at_the_fermi_level_per_eV_per_atom_of_its_element": {"Y 4d": 0.67, "S 3p": 0.061}}, "ground_state": {"method": "r²SCAN", "program": "our DFT code", "energy_above_hull_meV_per_atom": 0, "magnetic_order": "none"}, "notes_on_the_results": {"notes": ["Part of Y 4d lies far down, among the s bands, which pull its lower mark down to −10.5 eV, and can pull its centre too, which comes out at −3.43 eV, so neither is given as a value.", "Within 1.5 eV of the Fermi level the density of states, per eV and atom and averaged over about 0.1 eV, is highest (0.83) at −1.45 eV. It stays above half of that from −1.58 to −1.27 eV, which reaches beyond those 1.5 eV. Within 1.5 eV of the Fermi level it is lowest (0.29) at −1.15 eV."]}, "run_times": {"this_property": ["Our DFT code, r²SCAN single point with density of states (11 atoms, 294 k-points, 1,584-point k-mesh for the density of states): 40 s on 16 vCPUs (AMD EPYC)."]}}